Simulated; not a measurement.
{"formula": "Zn2Te3O8", "space_group": "C2/c", "property": "point defect", "of": {"defect": "Li on Zn's site"}, "method": {"name": "r²SCAN supercell at one k-point, searched from several starting structures in PBEsol, corrected for its size, and set against HSE06's band edges", "program": "VASP 6.6.1, with our DFT code for the band edges and the permittivity, and pydefect 0.10.1 for the correction", "known_error": "Twenty-four acceptors' levels were 0.26 eV from measured ones on average, and mostly too deep; formation energies were 0.5 eV off for Schottky and Frenkel pairs, nearly all in halides, and a like calculation of neutral oxygen vacancies was 0.8 eV off."}, "notes": ["Charges from +1 to −1 were calculated, in a supercell of 78 atoms whose images lie 10.0 Å apart. There, at one mean-value k-point, away from Γ, VASP relaxed nine defect structures with PBEsol, and then, with r²SCAN, the best at each charge that the defect held. A relaxation stops, often at its first step in the second functional, once it is predicted to gain under 4 meV more in the first or 8 meV in the second, and that gain is counted. One that runs out of steps may have up to 50 meV left. The size correction (after Kumagai and Oba) uses a static permittivity of 10 to 29 by axis.", "This Li has no valence electron left to give once the defect's charge is −1, so at +1 the further holes are on the host's atoms. Only the nearest neighbours are listed, so longer bonds may be left out. HSE06 often makes so wide a gap too narrow, by a few tenths of an eV or, in the widest, by over 2 eV, so levels may lie further from one edge or both than is given, and one just inside the true gap may be missed. The edges' error also passes into the formation energies of charged states, and of those with a shallow or localised carrier.", "The remaining notes are on the crystal's structure and ground state.", "The gap in r²SCAN is typically 20 to 30% too narrow, by our tests."], "values": {"host_band_gap_eV": 4.75, "stable_charges": [1, -1], "further_charges_may_be_stable": true, "transition_levels": [{"charges": "+1/-1", "above_valence_band_eV": 1.0, "below_conduction_band_eV": 3.75}], "formation_energy_with_fermi_level_at_valence_band_top_eV": {"+1": 0.29, "0": 1.37, "-1": 2.29}, "formation_energy_with_fermi_level_in_mid_gap_eV": -0.09, "growth_for_these_energies": {"favours_the_defect": "most", "chemical_potentials_from_elements_at_0_K_eV": {"Li": -3.21, "Zn": -2.46}, "in_equilibrium_with": ["O₂ gas at 1000 K and 1 bar", "solid TeO₂ from the Materials Project", "solid Li₂Te₂O₅ from the Materials Project"]}, "capture_of_a_carrier": {"charge_before": 0, "captures": "electron", "zero_phonon_line_eV": 3.83, "relaxation_energy_eV": 0.98, "mean_phonon_energy_meV": 55, "huang_rhys_factor": 18.1, "classical_barrier_to_nonradiative_capture_eV": 2.06, "emission_peak_if_radiative_eV": 2.85, "emission_width_at_300_K_eV": 0.62}}, "structure": {"cell": {"a": 12.696, "b": 5.192, "c": 11.833, "beta": 99.71}, "sites": [["Zn", "8f", 0.2275, 0.2197, 0.3427], ["Te", "4e", 0, 0.8664, 0.25], ["Te", "8f", 0.1368, 0.2035, 0.0534], ["O", "8f", 0.0815, 0.0908, 0.3545], ["O", "8f", 0.1133, 0.1037, 0.6411], ["O", "8f", 0.1971, 0.388, 0.1863], ["O", "8f", 0.2355, 0.5179, 0.4624]], "relaxed_in": "r²SCAN", "starting_structure": "a measured one from the Crystallography Open Database"}, "ground_state": {"method": "r²SCAN", "program": "our DFT code", "energy_above_hull_meV_per_atom": 0, "magnetic_order": "none"}, "notes_on_the_results": {"notes": ["Aligned by the mean electrostatic potential, HSE06's valence-band top lies 0.59 eV below r²SCAN's, and its conduction-band bottom 0.30 eV above r²SCAN's, whose gap is 3.87 eV with the supercell's settings. These values leave out spin–orbit coupling, which narrows the ground state's gap by 0.03 eV. Unless it is said below, a deep level stays put while those edges move, so its depth changes by that edge's shift.", "The level (+1/−1) takes more than one electron at once, but there the charge 0 lies 0.08 eV higher, so near that a negative U isn't shown.", "At a charge of −1, it has 5 O at 2.02 to 2.24 Å, where Zn had 5 O at 2.00 to 2.20 Å. At a charge of +1, it has 4 O at 1.99 to 2.22 Å, where Zn had 5 O at 2.00 to 2.20 Å (of which 1 O is now 2.47 Å away), and lies 0.3 Å off the site, and one O atom has moved 0.8 Å off its site.", "At a charge of 0 the defect can capture an electron from the conduction-band bottom, which frees 3.83 eV. The atoms then move, by 4.8 amu^½ Å in mass-weighted distance, and give 0.98 eV to phonons, so the emission peaks at 2.85 eV. Of that relaxation, 0.25 eV is the correction for the cell's size, mostly for the ions' polarisation beyond it. The motion and its forces are only those within the cell. By the forces that set off that motion, the phonons' mean energy is 55 meV, and so the Huang–Rhys factor is 18. That makes the band 0.55 eV wide at half its height in the cold, and 0.62 eV at 300 K. The two states' parabolas cross 2.1 eV up, which is the classical barrier to capture without light. Any error in HSE06's gap passes into these energies. This capture is at the level (0/−1), 0.92 eV above the valence-band top and 3.83 eV below the conduction-band bottom. That isn't among the levels above, since the state at a charge of 0 misses being stable by 0.08 eV where it comes nearest. In that state, with one unpaired electron and 83% of the atoms' spin on four O and one Te, it has 5 O at 2.01 to 2.22 Å, where Zn had 5 O at 2.00 to 2.20 Å. Stiff modes rule the phonons' mean energy, so the Huang–Rhys factor is a lower bound. The electron is taken from its band's edge, though by this method it first traps itself in this crystal, by 1.03 eV, which would lower the zero-phonon line by as much. In our tests in GaN, this method's emission peaks were 0.15 to 0.9 eV too low.", "O₂ is taken as no richer than at 1000 K and 1 bar, and all else is at 0 K. With the Fermi level less than 2.46 eV below the conduction-band bottom its energy is below zero, so it would form until it had pushed the Fermi level back."]}, "run_times": {"this_property": ["Our DFT code, r²SCAN single point (26 atoms, 24 k-points): 10 s on 4 vCPUs (AMD EPYC 9R45).", "Our DFT code, HSE06 single point with band energies (26 atoms, 16 k-points, bands at 4 k-points): 2.2 min on 16 vCPUs (AMD EPYC).", "Our DFT code, r²SCAN single point with band energies (26 atoms, 60 k-points, bands at 4 k-points): 21 s on 4 vCPUs (Intel Xeon 6975P-C).", "Our DFT code, r²SCAN DFPT Γ-point phonons, permittivity and Born charges with their ground state (26 atoms, 24 k-points, further k-points of its own for the field's response): 78 s on 16 vCPUs (Intel Xeon).", "pydefect, finite-size charge corrections, 19 runs: 2 to 6 s each on 4 vCPUs (AMD EPYC), summing to 56 s.", "Its runs, timed or not, include those on the perfect crystal, and any on an element, but not those behind its hull of competing phases."]}}